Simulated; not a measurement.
{"formula": "ZnIr2S4", "space_group": "Fd-3m", "property": "surface energy and band edges", "of": {"face": "(1 1 1)", "terminations": ["Ir, with Zn at 0.72 Å beneath it as cut", "Zn, with 3 S at 0.80 Å beneath it as cut"]}, "method": {"name": "r²SCAN on a slab", "program": "dft"}, "notes": ["The cut breaks 6.9 Ir–S (2.37 Å) and 4.6 Zn–S (2.39 Å) bonds per nm², for the two new faces together.", "The slab's two sides differ, so its energy and stress are their means, and any pair of numbers is in the order of the terminations.", "The slab is bare and stoichiometric. A learned potential (PET-OMat) chose its cut.", "The values leave out spin–orbit coupling.", "The remaining notes are on the crystal's structure and ground state.", "The gap in r²SCAN is typically 20 to 30% too narrow, by our tests."], "caution": "Some of these results are doubtful; see the notes after them.", "structure": {"origin_choice": 2, "cell": {"a": 9.996}, "sites": [["Zn", "8a", 0.125, 0.125, 0.125], ["Ir", "16d", 0.5, 0.5, 0.5], ["S", "32e", 0.2633, 0.2633, 0.2633]], "relaxed_in": "r²SCAN", "starting_structure": "a calculated one from the Open Quantum Materials Database", "slab": {"atoms": 42, "thickness_A": 17.3, "surface_cell": {"a": 7.07, "b": 7.07, "gamma": 120.0}}}, "values": {"mean_surface_energy_J_per_m2": null, "ionisation_energy_eV": null, "electron_affinity_eV": null}, "ground_state": {"method": "r²SCAN", "program": "dft", "energy_above_hull_meV_per_atom": 3, "magnetic_order": "none"}, "notes_on_the_results": {"notes": ["As cut, the slab has an electric field inside, from a polar cut or from charge that passes between its sides, and it wasn't relaxed. Another termination of this face needn't have one. Such a field tilts a slab's levels, and makes its energy depend on its thickness. So its figures are unreliable, and none is given as a value."], "on_the_method": {"known_error": "None applies, since it gives no value."}}, "run_times": {"this_property": ["The learned potential PET-OMat, first guess at the structure, which DFT may not use (14 atoms): 10 s on 4 vCPUs (AMD EPYC).", "The learned potential PET-OMat, screening and relaxations of candidate slabs, 3 runs (at most 128 atoms): from 2.3 min (1 face) to 8.4 min (7 faces) on 16 vCPUs (AMD EPYC), summing to 13 min.", "r²SCAN single point, 14 runs (cell with vacuum): from 10 s (56 atoms, 6 k-points) to 4.4 min (140 atoms, 8 k-points) on 16 vCPUs, summing to 21 min.", "r²SCAN single point, 11 runs: from 14 s (14 atoms, 45 k-points) to 4.7 min (14 atoms, 912 k-points) on 4 vCPUs (Intel Xeon), summing to 17 min.", "r²SCAN relaxation in a fixed cell, 7 runs (cell with vacuum): from 30 s (42 atoms, 24 k-points, 6 steps) to 4.9 min (140 atoms, 8 k-points, 6 steps) on 16 vCPUs, summing to 10 min.", "r²SCAN single point with band energies, 3 runs (bands at 14 k-points, cell with vacuum): from 1.8 min (84 atoms, 12 k-points) to 8.9 min (140 atoms, 8 k-points) on 16 vCPUs (Intel Xeon), summing to 14 min.", "r²SCAN single point with band energies, 2 runs (14 atoms, bands at 1 k-point): 10 s (4×4×4 k-mesh) and 10 s (3×3×3 k-mesh) on 4 vCPUs (Intel Xeon).", "HSE06 single point with band energies (14 atoms, 4×4×4 k-mesh, bands at 1 k-point): 28 s on 16 vCPUs (AMD EPYC).", "HSE06 single point, 3 runs (cell with vacuum): from 71 s (42 atoms, 9 k-points) to 11 min (84 atoms, 6 k-points) on 16 vCPUs, summing to 14 min.", "Together these used 21 vCPU-hours.", "These runs were for 5 cuts of its faces together."]}}